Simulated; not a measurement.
{"formula": "Sc6Zn3Al", "space_group": "P2_1/m", "property": "relaxed structure and formation energy", "method": {"name": "r²SCAN", "program": "dft", "known_error": "On alloys and other crystals with few anions or none in our tests, it missed measured formation enthalpies by 0.05 eV per atom and volumes by 1.5% on average. Its competing phases and elements may have used any of our builds. Put on one zero, their energies agreed within 0.13 meV per atom in nine of ten, but about one magnetic run in fifty ended in another state."}, "notes": ["A learned potential took the relaxation's first steps, and DFT finished it. No distortion of lower symmetry was looked for, except any that an order of spins or orbitals brings, so the crystal may be unstable against one.", "The hull is built from a list of measured and predicted phases of these elements, in the same method. Most of those were relaxed by a learned potential and then loosely by DFT, which in a few left the potential's cell as it was.", "In our tests the cohesive energies of 22 transition metals missed by 0.4 eV per atom on average, and a compound carries its elements' errors in proportion.", "The states at the Fermi level are averaged over about 0.1 eV.", "A label such as Sc1 counts that element's sites, in the structure's order.", "The formation energy is relative to hcp Sc (ferromagnetic in r²SCAN, unlike the real metal; the moments lower that metal by about 40 meV per Sc atom), hcp Zn and fcc Al.", "Our list of phases has no other structure of this formula, so none was compared."], "structure": {"cell": {"a": 8.471, "b": 4.708, "c": 10.407, "beta": 106.41}, "sites": [["Sc", "2e", 0.0337, 0.25, 0.4063], ["Sc", "2e", 0.249, 0.25, 0.9993], ["Sc", "2e", 0.3723, 0.25, 0.3263], ["Sc", "2e", 0.3854, 0.25, 0.6135], ["Sc", "2e", 0.6688, 0.25, 0.1888], ["Sc", "2e", 0.8526, 0.25, 0.8228], ["Zn", "2e", 0.1197, 0.25, 0.7186], ["Zn", "2e", 0.7257, 0.25, 0.5299], ["Zn", "2e", 0.9718, 0.25, 0.1208], ["Al", "2e", 0.546, 0.25, 0.8903]], "relaxed_in": "r²SCAN", "before_relaxation": {"source": "a calculated one from the Alexandria database", "space_group": "P2_1/m", "cell": {"a": 8.485, "b": 4.733, "c": 10.447, "beta": 106.54}, "sites": [["Sc", "2e", 0.0353, 0.25, 0.406], ["Sc", "2e", 0.249, 0.25, 1], ["Sc", "2e", 0.3715, 0.25, 0.3271], ["Sc", "2e", 0.3878, 0.25, 0.6151], ["Sc", "2e", 0.6668, 0.25, 0.1896], ["Sc", "2e", 0.8505, 0.25, 0.8227], ["Zn", "2e", 0.1196, 0.25, 0.7183], ["Zn", "2e", 0.7263, 0.25, 0.5291], ["Zn", "2e", 0.9707, 0.25, 0.1199], ["Al", "2e", 0.5455, 0.25, 0.8924]]}}, "values": {"formation_energy_eV_per_atom": -0.31, "energy_above_hull_meV_per_atom": 54, "cohesive_energy_eV_per_atom": 3.53, "band_gap_eV": 0.0, "states_at_fermi_level_per_eV_per_atom": 0.74, "unenhanced_sommerfeld_coefficient_mJ_per_K2_per_mol_of_atoms": 1.75, "density_g_per_cm3": 4.11, "volume_Å3_per_atom": 19.9, "magnetic_order": "none", "dimensions_of_bonding": 3, "is_polar": false, "nearest_neighbours_Å": {"Sc–Zn": 2.76, "Sc–Al": 2.82, "Sc–Sc": 2.96}, "neighbours": {"Sc1": "7 Zn at 2.82 to 3.22 Å and 7 Sc at 3.15 to 3.67 Å", "Sc2": "4 Zn (1 at 2.82, 1 at 2.96 and 2 at 3.05 Å), 3 Al (2 at 2.96 and 1 at 3.04 Å) and 7 Sc at 3.26 to 3.55 Å", "Sc3": "8 Sc at 2.96 to 3.27 Å, 4 Zn (2 at 3.03, 1 at 3.14 and 1 at 3.46 Å) and 2 Al at 3.46 Å", "Sc4": "4 Zn (1 at 2.77, 2 at 2.80 and 1 at 3.24 Å), 1 Al at 2.82 Å and 6 Sc at 2.96 to 3.24 Å", "Sc5": "4 Zn (1 at 2.85, 2 at 2.95 and 1 at 3.45 Å), 3 Al (2 at 2.95 and 1 at 2.98 Å) and 7 Sc at 3.22 to 3.55 Å", "Sc6": "5 Zn at 2.76 to 2.98 Å, 1 Al at 2.88 Å and 7 Sc at 3.15 to 3.67 Å", "Zn1": "8 Sc at 2.77 to 3.12 Å and 2 Zn at 3.11 Å", "Zn2": "11 Sc at 2.80 to 3.45 Å and 1 Zn at 3.36 Å [distorted anticuboctahedron]", "Zn3": "9 Sc (8 at 2.76 to 3.05 and 1 at 3.46 Å) and 2 Zn at 3.11 Å", "Al": "10 Sc (8 at 2.82 to 3.04 and 2 at 3.46 Å)"}, "shortest_distances_of_other_pairs_Å": {"Al–Al": 3.52, "Zn–Al": 3.55}, "lowest_mixture_of_other_formulas": [{"formula": "ScZn", "space_group": "Pm-3m", "share_of_atoms": 0.4, "formation_energy_eV_per_atom": -0.407, "structure_is_from": "the Materials Project"}, {"formula": "Sc2Al", "space_group": "P6_3/mmc", "share_of_atoms": 0.3, "formation_energy_eV_per_atom": -0.376, "structure_is_from": "the Materials Project"}, {"formula": "Sc2Zn", "space_group": "Pnma", "share_of_atoms": 0.3, "formation_energy_eV_per_atom": -0.295, "structure_is_from": "OQMD"}], "energy_above_that_mixture_meV_per_atom": 54}, "notes_on_the_results": {"notes": ["No lower state came from starting with parallel or opposed spins."]}, "run_times": {"relaxation_and_ground_state": ["The learned potential PET-MAD, first guess at the structure, which DFT may not use (20 atoms): 12 s on 4 vCPUs (AMD EPYC).", "r²SCAN single point (20 atoms, 24 k-points, spin-polarised): 27 s on 4 vCPUs (AMD EPYC).", "r²SCAN single point, 14 runs (20 atoms): from 9 s (120 k-points, light settings) to 50 s (120 k-points, spin-polarised, light settings) on 16 vCPUs (AMD EPYC), summing to 7.0 min.", "r²SCAN relaxation (20 atoms, 96 k-points, 6 steps): 23 s on 16 vCPUs (AMD EPYC).", "r²SCAN single point with band energies (20 atoms, 120 k-points, bands at 191 k-points): 29 s on 16 vCPUs (AMD EPYC).", "Together these used 2.1 vCPU-hours."]}}